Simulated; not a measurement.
{"formula": "K3YIr2O9", "space_group": "P6_3/mmc", "property": "refractive index and optical absorption", "method": {"name": "r²SCAN by independent particles, moved to HSE06's gap, without excitons, local fields, phonons or spin–orbit coupling", "program": "dft", "known_error": "We have no test on magnets, and in our tests on 54 other crystals with direct gaps over 1.2 eV, it missed the refractive index measured below the gap by 3% on average."}, "notes": ["Spin–orbit coupling, which is left out, may change the gap and this spectrum.", "The onsets share the error of HSE06's gap. In our one test on a magnet of a 4d or 5d metal HSE06's gap was about 2 eV wider than the measured one, and in 44 magnetic insulators of 3d metals it missed by 0.7 eV on average.", "The remaining notes are on the crystal's structure and ground state.", "With spin–orbit coupling a gap in r²SCAN is usually too narrow, so it needn't be nearer the real one than the gap without.", "The magnetic orders were compared without spin–orbit coupling, which is strong on Ir, and can change which is lowest.", "r²SCAN can choose the wrong magnetic order, or give one to a crystal that really has none."], "caution": "Some of these results are doubtful; see the notes after them.", "values": {"refractive_index_at_long_wavelengths": 2.45, "electronic_permittivity": 5.99, "refractive_index_at_589_nm": 3.25, "refractive_index_at_589_nm_by_polarisation": {"across c": 2.67, "along c": 4.17}, "birefringence_at_long_wavelengths": 0.48, "birefringence_at_589_nm": 1.505, "abbe_number": null, "onset_of_direct_absorption_at_1_per_μm_eV": 2.19, "onset_above_band_gap_eV": 0.18, "onset_of_direct_absorption_at_10_per_μm_eV": 2.32, "direct_absorption_at_589_nm_per_μm": 0.39, "efficiency_of_an_ideal_solar_cell_0.5_μm_thick_by_direct_absorption_percent": 18.4}, "structure": {"cell": {"a": 5.919, "c": 14.519}, "sites": [["K", "2b", 0, 0, 0.25], ["K", "4f", "1/3", "2/3", 0.1065], ["Y", "2a", 0, 0, 0], ["Ir", "4f", "1/3", "2/3", 0.6542], ["O", "6h", 0.5273, 0.0546, 0.25], ["O", "12k", 0.1783, 0.3566, 0.5867]], "relaxed_in": "r²SCAN", "starting_structure": "a guess, made by putting other elements into another crystal's structure, and relaxing or resizing it with learned potentials"}, "ground_state": {"method": "r²SCAN", "program": "dft", "energy_above_hull_meV_per_atom": 0, "magnetic_order": "antiferromagnetic"}, "notes_on_the_results": {"notes": ["Every transition is moved up by 1.20 eV, which makes the least direct gap 2.01 eV, as in HSE06. That is also its band gap.", "The transition across r²SCAN's least direct gap, at M, is forbidden or nearly so: its Kane energy 2|p|²/m is under 0.01 eV. No transition at that point up to 3.0 eV higher has a mean Kane energy of 1 eV.", "The polarisations' onsets lie close together: their spread, from where one reaches 1 per μm to where all do, is 0.08 eV.", "Up to 9 eV, the mean ε₂, smoothed by 0.1 eV, has 5 peaks, of which the lowest in energy and the most prominent are 16 at 2.5 eV, 5.4 at 3.6 eV, 5.6 at 7.8 eV and 5.5 at 8.8 eV.", "Light of 589 nm lies above the direct gap, so the index there is the real part of a complex one, which we haven't tested and which can change fast with the wavelength. The mean index rises by 0.1899 from 656 to 486 nm, for an Abbe number of 11.9, which doesn't count, since the crystal absorbs at or near those wavelengths.", "Sunlight (AM1.5G) offers 14.3 mA/cm² above the band gap of 2.01 eV, of which a film 500 nm thick on a mirror, with no reflection at its front, absorbs 11.7. With only the radiative loss of a perfect absorber with that gap, a film's efficiency would be 18.4%. That is as uncertain as the absorption near the edge.", "The shift exceeds the gap that it corrects, so the strength of the absorption near the edge is uncertain. Where that absorption is strong, the index is uncertain too, even at long wavelengths. In a magnet one shift for all transitions is crude, and those within an ion's own shell, which colour many such crystals, are missing. If p, d or f levels of Ir form a band edge, spin–orbit coupling mixes them, which can brighten a weak or forbidden transition, though not one that parity forbids.", "The remaining notes are on the crystal's structure and ground state.", "Without a U, the gap in r²SCAN of a compound with moments on an open d shell can be several times too narrow."]}, "run_times": {"this_property": ["HSE06 single point with band energies (30 atoms, 32 k-points, bands at 2 k-points, spin-polarised): 4.0 min on 16 vCPUs (Intel Xeon).", "r²SCAN single point with independent-particle optics (30 atoms, 144 k-points, 249 bands, k·p interpolation between the k-points, spin-polarised): 56 s on 16 vCPUs (AMD EPYC).", "r²SCAN single point with independent-particle optics (30 atoms, 144 k-points, 1 k-point for the optics, 69 empty bands, spin-polarised): 95 s on 16 vCPUs (Intel Xeon).", "Together these used 1.7 vCPU-hours."]}}